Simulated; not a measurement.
{"formula": "InNbO4", "space_group": "Pnc2", "property": "Pockels effect", "method": {"name": "r²SCAN perturbation theory for χ⁽²⁾, the Raman tensors, the Born charges and the vibrations at Γ, in a clamped cell at 0 K and at low optical frequency", "program": "The DFT code, with our own scripts for combining those by Veithen, Gonze and Ghosez's formula", "known_error": "In our tests on ten bulk crystals with gaps over 1.5 eV in r²SCAN, a main entry was typically 16% from the measured one and 0.6 to 1.3 times it, but three or four times off against films of AlN and GaN, and other entries were rougher."}, "notes": ["r is in Voigt's notation, with x, y and z along a, b and c. Symmetry gives the entries that aren't listed, and all change sign in the inverted crystal.", "Each largest value is over all polarisations of the light and directions of the field. The field's sense, which isn't given, is the one that makes r positive, and its parts' signs follow that.", "A field E changes the refractive index n by −n³rE/2.", "A direction in square brackets is a lattice vector's.", "The remaining notes are on the crystal's structure and ground state.", "In a wide-gap oxide of Ti, V, Nb, Ta, Mo or W, the gap in r²SCAN is typically 0 to 15% below the measured edge of absorption, by our tests."], "caution": "The crystal's structure or ground state is in some doubt; see the notes after the results.", "values": {"largest_r_pm_per_V": 8.0, "largest_n3r_pm_per_V": 81.4, "largest_n3r_over_the_permittivity_along_the_field_pm_per_V": 4.61, "of_the_largest_r": {"light_polarised": "along [011]", "field": "at θ = 50° from z and φ = 90° from x", "electrons_part_pm_per_V": 0.8, "ions_part_pm_per_V": 7.2, "clamped_permittivity_along_the_field": 21.4, "vibrations_that_give_most": [{"frequency_cm-1": 144, "part_pm_per_V": 1.12, "kinetic_energy": "64% on In and 27% on O"}, {"frequency_cm-1": 211, "part_pm_per_V": 1.0, "kinetic_energy": "60% on Nb, 20% on O and 20% on In"}, {"frequency_cm-1": 303, "part_pm_per_V": 0.87, "kinetic_energy": "85% on O and 15% on Nb"}]}, "of_the_largest_n3r_over_the_permittivity": {"light_polarised": "at θ = 30° from z and φ = 90° from x", "field": "at θ = 18° from z and φ = 90° from x", "refractive_index": 2.147, "r_pm_per_V": 7.07, "electrons_part_pm_per_V": 0.79, "ions_part_pm_per_V": 6.28, "clamped_permittivity_along_the_field": 15.2, "vibrations_that_give_most": [{"frequency_cm-1": 303, "part_pm_per_V": 1.64, "kinetic_energy": "85% on O and 15% on Nb"}, {"frequency_cm-1": 456, "part_pm_per_V": 1.03, "kinetic_energy": "92% on O"}]}, "r_pm_per_V": {"r33": 6.59, "r42": 6.22, "r23": 3.05, "r13": 2.79, "r51": 2.2}, "electrons_parts_pm_per_V": {"r33": 0.77, "r42": 0.51, "r23": 0.45, "r13": 0.41, "r51": 0.45}, "ions_parts_pm_per_V": {"r33": 5.82, "r42": 5.71, "r23": 2.59, "r13": 2.39, "r51": 1.76}, "refractive_indices_for_light_polarised": {"along a": 2.225, "along b": 2.244, "along c": 2.116}}, "structure": {"cell": {"a": 5.2, "b": 4.831, "c": 5.808}, "sites": [["In", "2a", 0, 0, 0], ["Nb", "2b", 0.5, 0, 0.3729], ["O", "4c", 0.1947, 0.2097, 0.2873], ["O", "4c", 0.3434, 0.7424, 0.5695]], "relaxed_in": "r²SCAN", "starting_structure": "a guess, made by putting other elements into a known structure and scaling its cell"}, "ground_state": {"method": "r²SCAN", "program": "dft", "energy_above_hull_meV_per_atom": 24, "magnetic_order": "none"}, "notes_on_the_results": {"notes": ["The electrons' response keeps r²SCAN's own gap, which is about 3.9 eV on its k-mesh, though a mesh can miss the band edges. The cell is clamped, as above its acoustic resonances, so the part that a piezoelectric strain adds is left out.", "The product n³r is largest for about the same light and field as r.", "The remaining notes are on the crystal's structure and ground state.", "The crystal lies 24 meV per atom above another structure of this formula, a measured one (COD 1524100) in space group P2/c."]}, "run_times": {"this_property": ["r²SCAN DFPT Raman tensors and χ⁽²⁾ with their ground state (12 atoms, 36 k-points, 4×4×4 k-mesh for the density and further k-points of its own for the field's response): 70 s on 16 vCPUs (AMD EPYC).", "r²SCAN DFPT Γ-point phonons, permittivity and Born charges with their ground state (12 atoms, 72 k-points, further k-points of its own for the field's response): 25 s on 16 vCPUs (AMD EPYC).", "Together these used 25 vCPU-minutes."]}}